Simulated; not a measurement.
{"formula": "Cu2CdO4", "space_group": "I4_1/a", "property": "relaxed structure and formation energy", "method": {"name": "r²SCAN", "program": "dft", "known_error": "On oxides and halides in our tests, it missed measured formation enthalpies by 0.07 eV per atom and volumes by 1% on average. Its competing phases and elements may have used any of our builds. Put on one zero, their energies agreed within 0.13 meV per atom in nine of ten, but about one magnetic run in fifty ended in another state."}, "notes": ["A learned potential took the relaxation's first steps, and DFT finished it. No distortion of lower symmetry was looked for, except any that an order of spins or orbitals brings, so the crystal may be unstable against one.", "The hull is built from a list of measured and predicted phases of these elements, in the same method. Most of those were relaxed by a learned potential and then loosely by DFT, which in a few left the potential's cell as it was.", "In our tests the cohesive energies of 22 transition metals missed by 0.4 eV per atom on average, and a compound carries its elements' errors in proportion.", "The formation energy is relative to fcc Cu, hcp Cd and O₂ molecules.", "The relaxed crystal is itself among the listed phases, one from the Materials Project.", "The gap of an oxide of Zn, Cd, In or tetravalent Sn in r²SCAN is often half the real one."], "caution": "Some of these results are doubtful; see the notes after them.", "values": {"formation_energy_eV_per_atom": -0.871, "energy_above_hull_meV_per_atom": 0, "cohesive_energy_eV_per_atom": 3.76, "band_gap_eV": 0.6, "gap_is_direct": false, "least_direct_gap_eV": 0.61, "density_g_per_cm3": 6.76, "volume_Å3_per_atom": 10.66, "magnetic_order": "none", "dimensions_of_bonding": 3, "is_polar": false, "nearest_neighbours_Å": {"Cu–O": 1.83, "Cd–O": 2.39}, "neighbours": {"Cu": "4 O at 1.83 Å and 2 Cu at 2.82 Å [CuO₄ square, angles 86 to 94°]", "Cd": "8 O (4 at 2.39 and 4 at 2.42 Å) [distorted CdO₈ triangular dodecahedron]", "O": "2 Cu at 1.83 Å (115° apart) and 2 Cd at 2.39 and 2.42 Å"}, "shortest_distances_of_other_pairs_Å": {"Cu–Cd": 3.37, "Cd–Cd": 3.67}, "lowest_mixture_of_other_formulas": [{"formula": "Cu3O4", "space_group": "P2_1/c", "share_of_atoms": 0.667, "formation_energy_eV_per_atom": -0.668, "structure_is_by_analogy": true}, {"formula": "CdO", "space_group": "Fm-3m", "share_of_atoms": 0.286, "formation_energy_eV_per_atom": -1.257, "structure_is_from": "the Materials Project"}, {"formula": "O2", "space_group": "C2/m", "share_of_atoms": 0.048, "formation_energy_eV_per_atom": -0.028, "structure_is_from": "the Materials Project"}], "energy_above_that_mixture_meV_per_atom": -65}, "structure": {"origin_choice": 2, "cell": {"a": 5.648, "c": 9.355}, "sites": [["Cu", "8c", 0, 0, 0], ["Cd", "4b", 0, 0.25, 0.625], ["O", "16f", 0.1422, 0.0284, 0.8251]], "relaxed_in": "r²SCAN", "before_relaxation": {"source": "a calculated one from the Materials Project", "space_group": "I4_1/a", "origin_choice": 2, "cell": {"a": 5.658, "c": 9.371}, "sites": [["Cu", "8c", 0, 0, 0], ["Cd", "4b", 0, 0.25, 0.625], ["O", "16f", 0.1412, 0.0285, 0.8248]]}}, "notes_on_the_results": {"notes": ["With a gap as narrow as this crystal's, r²SCAN can put the wrong valley lowest, as it does in Ge.", "Through its 4 O, Cu shares edges with 2 Cd, and corners with 4 Cu (Cu–O–Cu 115°) and 4 Cd. Through its 8 O, Cd shares edges with 4 Cu and 4 Cd, and corners with 8 Cu.", "Learned potentials relaxed some other structures of this formula and put them higher, and DFT didn't calculate them. The nearest is in space group I4_1/amd, and is estimated to lie about 75 meV per atom higher.", "No lower state came from starting with parallel or opposed spins.", "The band gap is indirect, from Γ to a point near k = (0, 0, 0.33). At their nearest, the two edges' k-points lie 0.22 Å⁻¹ apart. The least direct gap lies at Γ. Here k is in the reciprocal axes of the conventional cell."]}, "run_times": {"relaxation_and_ground_state": ["The learned potential PET-MAD, first guess at the structure, which DFT may not use (14 atoms): 10 s on 4 vCPUs (AMD EPYC).", "r²SCAN single point, 4 runs (14 atoms): from 8 s (75 k-points, light settings) to 17 s (256 k-points) on 4 vCPUs, summing to 56 s.", "r²SCAN single point (14 atoms, 75 k-points, spin-polarised, light settings): 7 s on 16 vCPUs (AMD EPYC).", "r²SCAN relaxation (14 atoms, 5×5×5 k-mesh, 5 steps): 6 s on 16 vCPUs (AMD EPYC).", "r²SCAN single point with band energies (14 atoms, 144 k-points, bands at 127 k-points): 7 s on 16 vCPUs (AMD EPYC).", "r²SCAN single point with band energies (14 atoms, 144 k-points, bands at 9 k-points): 13 s on 4 vCPUs (AMD EPYC).", "Together these used 11 vCPU-minutes."]}}